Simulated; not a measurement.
{"formula": "CmMnAsO", "space_group": "P4/nmm", "property": "relaxed structure and formation energy", "method": {"name": "r²SCAN", "program": "dft", "known_error": "On compounds of Pa to Cm in our tests, with or without rVV10, it missed over 50 measured formation enthalpies by 0.07 to 0.08 eV per atom and 147 volumes by 2.2% on average."}, "notes": ["DFT took every step of the relaxation. No distortion of lower symmetry was looked for, except any that an order of spins or orbitals brings, so the crystal may be unstable against one.", "The values with spin–orbit coupling rest on a further run, with no atom moved and the spins started along c. All the others leave it out. With Pa to Cm we haven't tested the coupling's effect on the formation energy against measurement, and it can differ much between functionals and between programs.", "The hull is built from a list of measured and predicted phases of these elements, in the same method. Most of those were relaxed by a learned potential and then loosely by DFT, which in a few left the potential's cell as it was.", "In our tests the cohesive energies of 22 transition metals missed by 0.4 eV per atom on average, and a compound carries its elements' errors in proportion.", "In our tests the cohesive energies of Th to Cm missed by up to 1 eV per atom.", "The density takes Cm's mass number as 247.", "Our list of phases has no other structure of this formula, so none was compared.", "Nearly all the compounds of Cm from which the hull is built are copies of like elements' compounds, so a missing competing phase is likelier than usual.", "Curium has no stable isotope, so this crystal is radioactive.", "r²SCAN can choose the wrong magnetic order, or give one to a crystal that really has none."], "caution": "Some of these results are doubtful; see the notes after them.", "structure": {"origin_choice": 2, "cell": {"a": 4.019, "c": 8.885}, "sites": [["Cm", "2c", 0.25, 0.25, 0.3688], ["Mn", "2a", 0.75, 0.25, 0], ["As", "2c", 0.25, 0.25, 0.8273], ["O", "2b", 0.75, 0.25, 0.5]], "relaxed_in": "r²SCAN", "before_relaxation": {"source": "a guess, made by putting other elements into another crystal's structure, with its cell estimated from like compounds, by learned potentials and a fit to DFT's volumes", "space_group": "P4/nmm", "origin_choice": 2, "cell": {"a": 3.994, "c": 8.878}, "sites": [["Cm", "2c", 0.25, 0.25, 0.3747], ["Mn", "2a", 0.75, 0.25, 0], ["As", "2c", 0.25, 0.25, 0.8218], ["O", "2b", 0.75, 0.25, 0.5]]}}, "values": {"formation_energy_eV_per_atom": -2.039, "energy_above_hull_meV_per_atom": 0, "cohesive_energy_eV_per_atom": 5.22, "band_gap_eV": 0.78, "gap_is_direct": false, "least_direct_gap_eV": 1.08, "density_g_per_cm3": 9.1, "volume_Å3_per_atom": 17.93, "magnetic_order": "antiferromagnetic", "kind_of_order_is_decided_in_this_method": false, "net_moment_μB_per_formula_unit": 0.0, "formation_energy_with_spin_orbit_eV_per_atom": -2.024, "band_gap_with_spin_orbit_eV": 0.74, "dimensions_of_bonding": 3, "is_polar": false, "nearest_neighbours_Å": {"Cm–O": 2.32, "Mn–As": 2.53}, "neighbours": {"Cm": "4 O at 2.32 Å and 4 As at 3.33 Å [CmO₄As₄ square antiprism]", "Mn": "4 As at 2.53 Å and 4 Mn at 2.84 Å [MnAs₄ tetrahedron, angles 105 to 112°]", "As": "4 Mn at 2.53 Å and 4 Cm at 3.33 Å", "O": "4 Cm at 2.32 Å"}, "shortest_distances_of_other_pairs_Å": {"Cm–Cm": 3.68, "Cm–Mn": 3.84}, "lowest_mixture_of_other_formulas": [{"formula": "Mn3As2", "space_group": "Ibam", "share_of_atoms": 0.417, "formation_energy_eV_per_atom": -0.43, "structure_is_from": "our own calculations"}, {"formula": "Cm2O3", "space_group": "Ia-3", "share_of_atoms": 0.417, "formation_energy_eV_per_atom": -3.499, "structure_is_by_analogy": true}, {"formula": "CmAs", "space_group": "Fm-3m", "share_of_atoms": 0.167, "formation_energy_eV_per_atom": -1.618}], "energy_above_that_mixture_meV_per_atom": -132}, "notes_on_the_results": {"notes": ["Through its 4 As and 4 O, Cm shares faces with 4 Cm, edges with 4 Cm and 4 Mn, and corners with 4 Cm and 8 Mn. Through its 4 As, Mn shares edges with 4 Cm and 4 Mn, and corners with 8 Cm and 4 Mn (Mn–As–Mn 105°).", "The formation energy is relative to antiferromagnetic distorted double hcp Cm, antiferromagnetic δ-Mn (lower in r²SCAN than its usual form), black As (not its usual form) and O₂ molecules.", "The relaxed crystal is itself among the listed phases, one built by analogy with a form of GdMnAsO.", "The band gap is indirect, from Γ to M. The least direct gap lies at Γ.", "Without a U, the gap in r²SCAN of a compound with moments on an open d shell can be several times too narrow.", "Its orders lie further apart than couplings of spins could put them, mostly by their fillings of the 5f orbitals, so the order is in doubt."]}, "run_times": {"relaxation_and_ground_state": ["r²SCAN single point, 10 runs (8 atoms, spin-polarised): from 21 s (64 k-points) to 96 s (294 k-points, light settings) on 4 vCPUs (Intel Xeon), summing to 9.5 min.", "r²SCAN single point, 8 runs (16 atoms, spin-polarised, light settings): from 13 s (192 k-points) to 43 s (196 k-points) on 16 vCPUs, summing to 3.6 min.", "r²SCAN relaxation, 7 runs (spin-polarised): from 20 s (8 atoms, 294 k-points, 3 steps) to 2.9 min (8 atoms, 128 k-points, 14 steps) on 16 vCPUs, summing to 9.1 min.", "r²SCAN relaxation (8 atoms, 128 k-points, spin-polarised, 10 steps): 5.8 min on 4 vCPUs (Intel Xeon).", "r²SCAN single point with band energies (8 atoms, 294 k-points, bands at 175 k-points, spin-polarised): 37 s on 16 vCPUs (Intel Xeon).", "r²SCAN single point with band energies, 2 runs (8 atoms, spin-polarised): 71 s (72 k-points, bands at 14 k-points) and 2.5 min (294 k-points, bands at 22 k-points) on 4 vCPUs (Intel Xeon).", "r²SCAN+SOC single point with band energies (8 atoms, 72 k-points, bands at 14 k-points): 4.8 min on 4 vCPUs (Intel Xeon).", "Together these used 5.1 vCPU-hours."]}}